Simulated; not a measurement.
{"formula": "Ba2MgB6O12", "space_group": "R-3", "property": "point defect", "of": {"defect": "La on Ba's site"}, "method": {"name": "HSE06 supercell at one k-point, with the atoms held where r²SCAN left them after a search in PBEsol, and corrected for its size", "program": "VASP 6.6.1, with our DFT code for the band gap and the permittivities, and pydefect 0.10.1 for the correction"}, "notes": ["Charges from +1 to −3 were calculated, in a supercell of 84 atoms whose images lie 9.9 Å apart. There, at one mean-value k-point, away from Γ, VASP relaxed 19 defect structures with PBEsol, and then, with r²SCAN, the best at each charge that the defect held. A relaxation stops, often at its first step in the second functional, once it is predicted to gain under 4 meV more in the first or 8 meV in the second, and that gain is counted. One that runs out of steps may have up to 50 meV left. The size correction (after Kumagai and Oba) uses a static permittivity of 6.5 to 7.8 by axis.", "VASP then ran HSE06 on five of the defect's structures and on the perfect cell, with the atoms held. Those are the states that were stable in r²SCAN or might become so, with any other spin that lay lowest in PBEsol but that neither of the two could hold, and the hybrid hasn't tested any other charge. The valence-band top is the perfect cell's highest level, moved by r²SCAN's step from its k-point to the true top, and the gap of 7.2 eV is HSE06's by our DFT code.", "Where La has a partly filled d or f shell, its levels are less sure, since its structures and spins come from semilocal functionals, and a hybrid too can misplace such a shell.", "This La has its usual valence at a charge of +1, so at −1 and −3 the last electrons may be trapped on the host's atoms beside it. Only the nearest neighbours are listed, so longer bonds may be left out.", "The remaining notes are on the crystal's structure and ground state.", "The gap in r²SCAN is typically 20 to 30% too narrow, by our tests."], "caution": "Some of these results are doubtful; see the notes after them.", "structure": {"cell": {"a": 7.079, "c": 16.611}, "sites": [["Ba", "6c", 0, 0, 0.2114], ["Mg", "3a", 0, 0, 0], ["B", "18f", 0.0563, 0.2245, 0.5885], ["O", "18f", 0.005, 0.7674, 0.0794], ["O", "18f", 0.0534, 0.2153, 0.4113]], "relaxed_in": "r²SCAN", "starting_structure": "a measured one from the Crystallography Open Database"}, "values": {"host_band_gap_eV": 7.19, "stable_charges": [1, -1, -3], "transition_levels": [{"charges": "+1/-1", "above_valence_band_eV": 5.47, "below_conduction_band_eV": 1.72}, {"charges": "-1/-3", "above_valence_band_eV": 6.21, "below_conduction_band_eV": 0.98}]}, "ground_state": {"method": "r²SCAN", "program": "our DFT code", "energy_above_hull_meV_per_atom": 0, "magnetic_order": "none"}, "notes_on_the_results": {"notes": ["As the Fermi level rises through the gap, the defect's charge goes from +1 to −1, then −3. (+1/−1) lies 5.47 eV above the valence-band top and 1.72 eV below the conduction-band bottom. It takes more than one electron at once (negative U), and there the charge 0 lies 0.61 eV higher. (−1/−3) lies 6.21 eV above the valence-band top and 0.98 eV below the conduction-band bottom. It takes more than one electron at once (negative U), and there the charge −2 lies 0.76 eV higher.", "Counting from the valence-band top, the study from r²SCAN's energies, in the same gap, has (+1/−1) at 5.45 eV; (−1/−3) at 6.20 eV.", "At a charge of +1, it has 9 O at 2.47 to 2.86 Å and 3 B at 3.24 Å, where Ba had 9 O at 2.75 to 2.89 Å and 3 B at 3.29 Å. At a charge of −1, it has 8 O at 2.27 to 3.07 Å and 3 B at 2.73 to 3.45 Å, where Ba had 9 O at 2.75 to 2.89 Å and 3 B at 3.29 Å (of which 1 O is now 3.12 Å away), and lies 0.3 Å off the site, and 2 B atoms have moved 0.7 Å off their sites. At a charge of −3, it has 8 O at 2.32 to 3.07 Å and 3 B at 2.86 to 3.46 Å, where Ba had 9 O at 2.75 to 2.89 Å and 3 B at 3.29 Å (of which 1 O is now 3.12 Å away), and lies 0.3 Å off the site, and 4 B atoms have moved 0.7 to 0.8 Å off their sites.", "In the study in r²SCAN, the last electron at a charge of −3 is bound hardly more deeply, if at all, than one that traps itself in the perfect crystal, which gains 1.02 eV with its self-interaction avoided. So it may belong or pass to the host, and that charge may not be stable. HSE06 often makes so wide a gap too narrow, by a few tenths of an eV or, in the widest, by over 2 eV, so levels may lie further from one edge or both than is given, and one just inside the true gap may be missed."], "on_the_method": {"known_error": "Twenty donors' levels were 0.13 eV from measured ones on average, but the eight deeper than 0.1 eV were 0.3 off and the worst 1.2."}}, "run_times": {"this_property": ["Our DFT code, r²SCAN single point (21 atoms, 50 k-points): 8 s on 4 vCPUs (AMD EPYC).", "Our DFT code, HSE06 single point with band energies (21 atoms, 3×3×3 k-mesh, bands at 2 k-points): 46 s on 16 vCPUs (AMD EPYC).", "Our DFT code, r²SCAN single point with band energies (21 atoms, 80 k-points, bands at 4 k-points): 15 s on 4 vCPUs (AMD EPYC).", "Our DFT code, r²SCAN DFPT Γ-point phonons, permittivity and Born charges with their ground state (21 atoms, 50 k-points, further k-points of its own for the field's response): 28 s on 16 vCPUs (AMD EPYC).", "pydefect, finite-size charge corrections, 24 runs: 2 to 3 s each on 4 vCPUs, summing to 54 s.", "Its runs, timed or not, include those on the perfect crystal, and the semilocal search for the defect's structures."]}}